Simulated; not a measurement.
{"film": "amorphous In–Ga–Zn oxide (In:Ga:Zn = 5:1:6)", "defect": "one added H", "method": "Plane-wave PAW DFT in VASP 6.6.1, with the potentials In_d, Ga_d_GW, Zn, O and H, at 450 eV, in a periodic amorphous cell of about 72 metal atoms, made self-consistent at the one k-point (¼, ¼, ¼). Each run begins with a rough one in PBEsol, which in a charged cell gives a BRMIX warning, as it starts from neutral atoms. Every run is a single point at a structure that r²SCAN relaxed in our DFT code, in a cell that a learned potential had quenched. A defect's structure is a minimum from a search about one site. It needn't be the lowest there, nor its charge the stable one. The cell has one defect for about 100 O, and a uniform background cancels any charge. Its O are matched to the perfect film's by the least movement, which also names any vacant site, and a distance from the defect is from the nearest of that site and its H. The O K edge is the absorption of X-rays by one O's 1s electron, in the dipole approximation, as the mean of three polarisations. The cell is made self-consistent, without spin, with a whole 1s electron or half of one taken from that O and from the cell, in the meta-GGA r²SCAN or LAK. With that density held, the empty levels are found at four special k-points. A line's energy is its level, plus the cost in total energy of the whole hole in the same functional, plus one constant for each method, which puts crystalline ZnO's highest peak at 537.6 eV, the median of seven published spectra, which span 1.1 eV. Lines are Gaussians, 1 eV wide at half height, and there are no vibrations or excitations of a second electron. Everything is for 528 to 548 eV. The edge is where the cross-section first reaches 0.25 Mb, the mean energy is weighted by it, and a peak is a maximum that stands out by 3% of the highest. An initial-state shift is the depth of r²SCAN's 1s level with no hole, less the mean in the perfect cell. For that, the levels of the half of the atoms that lie furthest from the defect are aligned with the perfect cell's. The O is the hydroxyl's, or at a vacancy the one within 4 Å whose level the vacancy changes most, up or down. It's compared with the O at the same site of the perfect film. A film's spectrum would be the mean over all its O. The initial-state shifts aren't corrected for the charged defect's periodic images or background. In, Ga and Zn count as bonded to O within 2.65, 2.35 and 2.5 Å, and to H within 2.45, 2.2 and 2.25, and H to O within 1.3.", "film's_making": "The film is modelled by 7 cubic, periodic and stoichiometric cells of 162 atoms, with no surface and no hydrogen of their own. A learned potential cooled each from a melt, at 10 K/ps from 1,900 to 700 K, at no pressure. 1 more of this film's cells was dropped for beginning to crystallise. r²SCAN relaxed the cells to zero pressure, though a cube keeps a shear stress of about 1 GPa, and aged them: it put a vacancy (neutral, and +2) or a proton at each O, or a hydride beside each metal atom, relaxed, undid that and relaxed again, and kept any form that was over 0.04 eV lower with no O–O or metal–metal bond. A wider search can still find lower ones. A sputtered or ALD film isn't made so, and its structure may differ.", "known_errors": "At three sites in r²SCAN with a whole hole, a 3×3×3 mesh in place of the four k-points changed the cross-section by 1% on average, and moved the edge and peaks by at most 0.1 eV, though a faint peak can come or go. No larger cell was tried, and no second code has repeated a spectrum.", "lab_check": "Six measured peaks of crystalline β-Ga₂O₃, In₂O₃ and Mg(OH)₂ were compared with our nearest ones. On the scale that we had fixed beforehand, from the highest peaks of ZnO and MgO, r²SCAN's with a whole hole were 1.0 eV off on average, or 30% of the peaks' spacing, which misses our bar of 15%. That matched different peaks of MgO, so after seeing the spectra we set the scale here on ZnO alone. On it the miss is 0.5 eV (15%) with a whole hole in either functional, which is no fresh test. Half a hole does as well on the oxides, but gives no separate first peak in the hydroxide. The heights weren't checked, and we found no measured spectrum of a film like these or of a defect.", "series": "O K edges: added H atoms in amorphous In–Ga–Zn oxide (In:Ga:Zn = 5:1:6)", "cell": {"name": "cell 6, site 82", "atoms_with_no_defect": "In30 Ga6 Zn36 O90", "side_Å": 12.75, "film's_density_g/cm³": 6.14}, "charge": "+1", "hydrogen_is": "a hydroxyl", "atoms_within_4_Å_of_the_defect_or_described_below,_by_their_numbers_in_this_cell,_xyz_in_Å": "H 162: 0.00 0.00 0.00; O 80: -0.07 0.98 0.00; O 85: 0.22 -1.89 0.26; Zn 40: 0.04 1.48 1.94; Ga 34: 1.77 -1.70 -0.68; O 121: -1.88 -0.58 -1.67; O 132: 1.57 -0.40 -2.05; In 29: -1.72 1.50 -1.39; In 22: 1.50 1.89 -1.28; In 0: -1.60 -2.40 -0.62; O 134: 1.53 0.52 2.62; O 125: 3.03 -1.22 0.56; O 82: -1.83 1.24 2.48; O 135: -0.10 2.00 -2.76; Zn 44: -1.88 -0.80 2.86; Zn 69: 3.18 0.49 1.57; O 89: 3.11 1.83 0.15; O 146: -0.33 -1.84 3.16; Zn 55: 0.08 -3.18 1.85; O 84: -1.85 3.38 -0.24; Ga 30: 1.21 -0.98 3.53; O 157: 0.84 3.25 1.94; O 74: -3.72 1.42 -0.36", "about_this_form": ["The film doesn't go back once this defect is undone, so its changes include a lasting rearrangement."], "O": "atom 80", "is": "a hydroxyl's O", "neighbours_(and_how_many_O_each_metal_has)": "Zn at 2.01 Å (4 O), In at 2.21 Å (6 O), In at 2.22 Å (6 O); H at 0.984 Å", "from_the_defect_Å": 0.98, "in_the_perfect_film": "Ga at 1.95 Å (4 O), Zn at 1.98 Å (4 O), In at 2.14 Å (5 O), In at 2.27 Å (6 O)", "moved_from_there_Å": 0.36, "initial-state_shift_in_r²SCAN_eV": 1.11, "of_which_the_change_from_the_perfect_film_eV": 0.6, "absorption_in_the_perfect_film": {"cross-section_in_Mb_at_every_0.5_eV_from_528_eV": {"r²SCAN, whole hole": "0.00 0.00 0.00 0.00 0.00 0.00 0.02 0.06 0.16 0.32 0.56 0.85 1.05 1.05 0.95 0.87 0.87 0.92 0.92 0.83 0.79 0.85 0.81 0.72 0.63 0.50 0.43 0.36 0.32 0.33 0.35 0.35 0.32 0.29 0.28 0.28 0.28 0.30 0.31 0.31 0.32", "r²SCAN, half a hole": "0.00 0.00 0.00 0.00 0.00 0.02 0.05 0.11 0.20 0.33 0.53 0.78 0.96 0.98 0.93 0.91 0.94 1.07 1.15 1.01 0.96 1.02 1.05 1.06 0.89 0.71 0.57 0.46 0.45 0.46 0.46 0.42 0.38 0.35 0.33 0.33 0.35 0.35 0.34 0.34 0.37", "LAK, whole hole": "0.00 0.00 0.00 0.00 0.00 0.00 0.02 0.07 0.16 0.33 0.55 0.82 1.01 1.03 0.95 0.88 0.87 0.89 0.88 0.78 0.74 0.82 0.79 0.69 0.59 0.47 0.42 0.36 0.31 0.32 0.34 0.34 0.32 0.29 0.28 0.28 0.28 0.29 0.30 0.29 0.31"}, "peaks_in_eV_(and_Mb)": {"r²SCAN, whole hole": "534.2 (1.07), 536.8 (0.93), 538.6 (0.86), 543.1 (0.35)", "r²SCAN, half a hole": "534.3 (0.98), 536.9 (1.16), 539.3 (1.08)", "LAK, whole hole": "534.3 (1.04), 538.6 (0.83), 543.1 (0.34)"}, "edge_eV": {"r²SCAN, whole hole": 532.31, "r²SCAN, half a hole": 532.21, "LAK, whole hole": 532.29}, "mean_energy_eV": {"r²SCAN, whole hole": 538.36, "r²SCAN, half a hole": 538.65, "LAK, whole hole": 538.34}}, "absorption_with_the_defect": {"cross-section_in_Mb_at_every_0.5_eV_from_528_eV": {"r²SCAN, whole hole": "0.00 0.00 0.00 0.00 0.00 0.00 0.00 0.00 0.00 0.02 0.06 0.14 0.28 0.49 0.71 0.82 0.89 1.05 1.13 1.18 1.24 1.33 1.45 1.33 1.00 0.73 0.60 0.51 0.45 0.41 0.36 0.36 0.38 0.37 0.34 0.30 0.28 0.27 0.27 0.28 0.29", "r²SCAN, half a hole": "0.00 0.00 0.00 0.00 0.00 0.00 0.00 0.01 0.02 0.05 0.10 0.16 0.28 0.44 0.59 0.66 0.65 0.65 0.72 0.81 0.88 1.07 1.41 1.76 1.76 1.43 1.09 0.89 0.73 0.58 0.55 0.55 0.53 0.50 0.43 0.39 0.35 0.33 0.32 0.33 0.33", "LAK, whole hole": "0.00 0.00 0.00 0.00 0.00 0.00 0.00 0.00 0.00 0.02 0.05 0.13 0.25 0.44 0.65 0.82 0.95 1.13 1.19 1.18 1.23 1.27 1.35 1.28 1.00 0.73 0.59 0.51 0.44 0.40 0.36 0.34 0.35 0.36 0.34 0.31 0.29 0.28 0.27 0.28 0.28"}, "peaks_in_eV_(and_Mb)": {"r²SCAN, whole hole": "539.0 (1.45)", "r²SCAN, half a hole": "539.7 (1.82)", "LAK, whole hole": "539.1 (1.36)"}, "edge_eV": {"r²SCAN, whole hole": 533.91, "r²SCAN, half a hole": 533.88, "LAK, whole hole": 533.98}, "mean_energy_eV": {"r²SCAN, whole hole": 539.37, "r²SCAN, half a hole": 540.07, "LAK, whole hole": 539.38}}, "change_from_the_perfect_film_eV": {"edge": {"r²SCAN, whole hole": 1.59, "r²SCAN, half a hole": 1.66, "LAK, whole hole": 1.69}, "mean energy": {"r²SCAN, whole hole": 1.01, "r²SCAN, half a hole": 1.42, "LAK, whole hole": 1.04}}, "run_times": ["r²SCAN ground state, with core levels and field gradients, in VASP, 2 runs (162 to 163 atoms): 634 to 707 s each on 16 vCPUs (AMD EPYC, Intel Xeon).", "r²SCAN single point with a core hole, and its absorption at that density, in VASP, 2 runs (162 to 163 atoms): 2,503 to 2,927 s each on 16 vCPUs (AMD EPYC, Intel Xeon).", "r²SCAN single point with half a core hole, and its absorption at that density, in VASP, 2 runs (162 to 163 atoms): 1,496 to 1,564 s each on 16 vCPUs (AMD EPYC, Intel Xeon).", "LAK single point with a core hole, and its absorption at that density, in VASP, 2 runs (162 to 163 atoms): 1,530 to 2,302 s each on 16 vCPUs (Intel Xeon).", "LAK ground state, with core levels and field gradients, in VASP, 2 runs (162 to 163 atoms): 693 to 923 s each on 16 vCPUs (AMD EPYC)."]}